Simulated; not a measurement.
{"formula": "Sc3ON2", "space_group": "Immm", "property": "Bader charges", "method": {"name": "r²SCAN, with Bader's analysis of the density", "program": "our DFT code", "known_error": "In our tests on over 100 crystals, our DFT code's and VASP's mean charges of an element differed by 0.01 e in the median, and by about 0.3 e at most, in perchlorates, where our DFT code's match a calculation with all the electrons."}, "notes": ["A Bader charge is not an oxidation state: in a salt it's usually smaller, and in an alloy it also counts how the atoms share the space.", "Our own script averages the atoms' charges, and gives any maximum of the density on a bond between two like atoms of a non-metal or metalloid to those atoms.", "Electrons between the atoms, as in an electride, count as an atom's unless the density has a maximum there."], "structure": {"cell": {"a": 3.164, "b": 4.473, "c": 9.504}, "sites": [["Sc", "2a", 0, 0, 0], ["Sc", "4i", 0, 0, 0.3273], ["O", "2d", 0.5, 0, 0.5], ["N", "4j", 0.5, 0, 0.1662]], "relaxed_in": "r²SCAN", "starting_structure": "a calculated one from the Alexandria database"}, "values": {"mean_charges_e": {"Sc": 1.81, "O": -1.51, "N": -1.95}, "mean_basin_volumes_Å3": {"Sc": 8.9, "O": 12.6, "N": 14.0}}, "ground_state": {"method": "r²SCAN", "program": "our DFT code", "energy_above_hull_meV_per_atom": 0, "magnetic_order": "none"}, "run_times": {"this_property": ["Our DFT code, r²SCAN single point with Bader charges (6 atoms, 1,296 k-points): 16 s on 4 vCPUs (AMD EPYC)."]}}